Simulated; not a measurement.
{"formula": "Sr5ZrTi4O15", "space_group": "R-3m", "property": "dielectric response", "method": {"name": "r²SCAN perturbation theory, at 0 K", "program": "dft", "known_error": "In our tests against measurements, in r²SCAN, electronic permittivities over 5, in transition metals' compounds, were typically 16% too high (12 crystals)."}, "notes": ["The indices and the reflectance, at normal incidence, hold well below the gap and above the vibrations, and the polarisability is by Clausius and Mossotti's relation. A single permittivity is a mean over directions, and the single index and the reflectance follow from the mean electronic permittivity. The principal indices are listed lowest first, and the birefringence is their spread.", "Tensors have x along a and y in the plane of a and b, and a Born tensor is that of the atom at its site's listed position, with a row for each direction of the field. An element's sites are numbered in the structure's order.", "The listed frequencies are harmonic, at Γ and transverse, with each degenerate set given once, and a negative one is imaginary. Stability away from Γ wasn't calculated.", "The remaining notes are on the crystal's structure and ground state.", "The gap in r²SCAN is typically 20 to 30% too narrow, by our tests."], "caution": "The crystal's structure or ground state is in some doubt; see the notes after the results.", "values": {"static_permittivity": null, "electronic_permittivity": 5.28, "ionic_permittivity": null, "refractive_index": 2.3, "principal_refractive_indices": [2.295, 2.299, 2.299], "birefringence": 0.003, "reflectance_below_the_gap": 0.155, "electronic_polarisability_Å3_per_formula_unit": 43.4, "static_permittivity_tensor": null, "electronic_permittivity_tensor": [[5.28, 0, 0], [0, 5.28, 0], [0, 0, 5.27]], "born_charges_e": [{"site": "Sr1", "mean": 2.48, "tensor": [[2.53, 0, 0], [0, 2.53, 0], [0, 0, 2.38]]}, {"site": "Sr2", "mean": 2.55, "tensor": [[2.49, 0, 0], [0, 2.49, 0], [0, 0, 2.69]]}, {"site": "Sr3", "mean": 2.5, "tensor": [[2.55, 0, 0], [0, 2.55, 0], [0, 0, 2.39]]}, {"site": "Zr", "mean": 6.67, "tensor": [[6.39, 0, 0], [0, 6.39, 0], [0, 0, 7.23]]}, {"site": "Ti1", "mean": 6.85, "tensor": [[6.85, 0, 0], [0, 6.85, 0], [0, 0, 6.86]]}, {"site": "Ti2", "mean": 6.95, "tensor": [[7.1, 0, 0], [0, 7.1, 0], [0, 0, 6.66]]}, {"site": "O1", "mean": -3.14, "tensor": [[-1.96, 0, 0], [0, -4.44, -1.65], [0, -1.63, -3.03]]}, {"site": "O2", "mean": -3.1, "tensor": [[-3.56, 0.92, -1.43], [0.92, -2.49, 0.83], [-1.46, 0.84, -3.24]]}, {"site": "O3", "mean": -3.14, "tensor": [[-3.82, 1.08, -1.45], [1.08, -2.57, 0.84], [-1.43, 0.82, -3.05]]}], "infrared_active_frequencies_cm-1": [-51, 32, 54, 91, 120, 122, 126, 137, 163, 164, 228, 238, 253, 333, 371, 375, 430, 443, 474, 476, 520, 534, 561, 800, 830], "permittivity_that_each_adds": null, "other_optical_frequencies_cm-1": [-82, -74, -29, 88, 101, 117, 120, 154, 164, 195, 238, 248, 263, 321, 383, 395, 425, 450, 478, 503, 578, 787, 870], "highest_polar_longitudinal_frequency_cm-1": 838}, "structure": {"cell": {"a": 5.588, "c": 34.314}, "sites": [["Sr", "3a", 0, 0, 0], ["Sr", "6c", 0, 0, 0.2027], ["Sr", "6c", 0, 0, 0.3979], ["Zr", "3b", 0, 0, 0.5], ["Ti", "6c", 0, 0, 0.0983], ["Ti", "6c", 0, 0, 0.3004], ["O", "9e", 0.5, 0, 0], ["O", "18h", 0.1617, 0.8383, 0.1312], ["O", "18h", 0.1658, 0.8342, 0.7321]], "relaxed_in": "r²SCAN", "starting_structure": "a calculated one from the Materials Project"}, "ground_state": {"method": "r²SCAN", "program": "dft", "energy_above_hull_meV_per_atom": 15, "magnetic_order": "none"}, "notes_on_the_results": {"notes": ["The static permittivity is too unsure to count as a result. A vibration at Γ is imaginary, at 82i cm⁻¹, so in r²SCAN the crystal would distort, unless zero-point motion or heat holds it. The ions' response holds only at a minimum. Moving the atoms along the vibration at 82i cm⁻¹ would lower the space group to R-3. From the electrons and the real vibrations alone, the static permittivity would be 36.1 in the plane of a and b and 1416 along c, with a mean of 496. That leaves out a polar vibration that came out imaginary or at zero, so a real crystal's value may be far higher for a field along that vibration's dipole.", "The lowest optical vibration's kinetic energy is 100% O, and the highest one's 97% O.", "By site, the lowest vibration's kinetic energy is 83% O2 and 17% O3.", "The structure's symmetry forbids piezoelectricity.", "The remaining notes are on the crystal's structure and ground state.", "Only estimates put some other structures of this formula higher, so one may still be lower. They rest partly on a stored DFT result in the DFT code's r²SCAN+rVV10, shifted by a fit to the scale of the DFT code's r²SCAN, and partly on a structure that a learned potential relaxed, and DFT didn't."]}, "run_times": {"this_property": ["r²SCAN DFPT Γ-point phonons, permittivity and Born charges with their ground state (25 atoms, 50 k-points, further k-points of its own for the field's response): 77 s on 16 vCPUs (AMD EPYC)."]}}